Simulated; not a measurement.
{"title": "Selective deposition: a molecule's loss from a full layer of SiMe₃(NMe₂) [(dimethylamino)trimethylsilane] on amorphous SiO₂ with 4.1 OH per nm², by NH₃ [ammonia]", "notation": "A star marks what is bound to the surface. Where an atom or a bond is called the face's, it may be the layer's.", "scope": "Only a few sorts of loss were searched, and “the by-product” is whatever leaves the layer. No other isomer of what leaves was searched.", "series": [{"series": "Selective deposition: a molecule's loss from a layer of SiMe₃(NMe₂) [(dimethylamino)trimethylsilane] on each surface, by NH₃ [ammonia]", "what_changes": "the surface"}, {"series": "Selective deposition: a molecule's loss from a layer of each inhibitor on amorphous SiO₂ with 4.1 OH per nm², by NH₃ [ammonia]", "what_changes": "the inhibitor"}, {"series": "Selective deposition: a molecule's loss from a layer of SiMe₃(NMe₂) [(dimethylamino)trimethylsilane] on amorphous SiO₂ with 4.1 OH per nm², by each co-reactant", "what_changes": "the co-reactant"}], "method": {"slab": "The slab was cut from a glass that the learned potential PET-MAD-S 1.6 quenched from the melt, and that r²SCAN+rVV10 relaxed to zero stress. Its lower part is held, and the cut bonds there are capped with H or OH. That potential chose which silanols to condense, and annealed the top, and r²SCAN+rVV10 then chose among several forms. It carries a layer of SiC₃H₉ from SiMe₃(NMe₂), held by Si–O bonds, in place of some of the face's H (SiMe₃(NMe₂) + H* → SiC₃H₉* + C₂H₇N), with 4 in the cell, or 2.8 per nm². Learned potentials proposed that packing, and it's full by our own criterion. For each sort of loss up to three molecules were tried, from the half that the potential finds better held (or the nearest pairs, for a disulfide), and the easiest is given. A weaker one may go sooner, and the last ones later. For this record DFT relaxed all but the 34 held atoms of the slab's 149 (Si₃₃C₁₂H₄₄O₆₀), in a periodic cell of 12.05 by 12.04 Å at 91° (1.45 nm²) that is 30 Å high.", "dft": "Plane-wave PAW DFT, with a cutoff of 540 eV (around which the plane waves fade out), the Γ point alone, Gaussian smearing of 0.01 eV and a dipole correction. Each gas is one molecule in a box, at the same cutoff. Structures were converged on r²SCAN+rVV10's own forces, to 0.03 eV/Å unless a doubt says otherwise, by our optimiser, in which a learned potential only chooses the next point. Each energy is then a single point with a search for lower electronic states, magnetic ones included. The values in HSE06-D3(BJ), optB88-vdW, rev-vdW-DF2 and ωB97M-V are such single points on r²SCAN+rVV10's structures, and not those methods' own minima or saddles.", "search_for_poses": "The bound state is the lowest unreacted one that the searches for reactions met, so only places near the reacting sites were tried.", "search_for_reactions": "The sorts of reaction were chosen by rule, from the molecule's groups and the face's sites. Each was searched with the potential PET-MAD (PET-MAD-S 1.6, learned from r²SCAN without spin), with D3(BJ) added, from many docked starts at a few sites of each kind, by climbing from half-made bonds and by driving them. DFT followed the likeliest paths of the likeliest sorts, going by their tops and by how firmly their products are held. A product is its own path's, and a lower one may lie at another site. A saddle has a negative curvature in DFT, and was followed down on both sides. No barrier was searched for between the gas, the bound state and a path's own start. A lower path, or another reaction altogether, may exist.", "warnings": "The optimiser's points go through the program's interface for dynamics, which can warn of a trajectory's energy whenever the search jumps to an unrelated structure. A real change of electronic state at a given structure shows against its single point, and is then listed as a doubt.", "states": "All of these are r²SCAN+rVV10's, unless a key names another method. An atom's number is its place in the cell, and a bonded neighbour is any atom within about 1.3 times the sum of the covalent radii, which at a saddle can be a mere contact. Energies count from the surface before the step, with any arriving gas far away. An imaginary wavenumber is from DFT's curvature along a direction that the optimiser's model gave, so its size is a lower limit. A slab's gap and edges are those of the whole thin slab at its k-points, surface states and underside included, so they aren't the material's own. Where a molecule has no bound empty level, its LUMO is a state of its box. The dipole is the whole cell's, and is positive where its positive end is on top. Lists of vibrations hold the other atoms still, and so can give a smaller imaginary one. Positions are those of the molecule and the atoms that hold it, with the vacuum along +z."}, "known_errors": ["This method's transition states missed our check against measurements: r²SCAN+rVV10 put 18 of 19, mostly of small molecules on silicon and metals, lower against the gas than experiments do, and was off by 0.38 eV on average (76% of their mean size, or 3.7 decades in a rate at 250 °C), and rev-vdW-DF2 by 0.30 eV (59%). A second check judged r²SCAN+rVV10's mean errors by pass marks that we fixed beforehand. Its measurements are mostly of small molecules, and its desorptions mostly of weakly bound ones, near 200 K. The 55 free-energy barriers to desorption from metals were 22% off, mostly too high, which passes, but is no better than guessing one value for all (rev-vdW-DF2 was 30% off, mostly too low, and misses). Without Au and Ag r²SCAN+rVV10's error is 32%, which would miss. The 31 on bare oxides and graphite were 18% off, which passes (rev-vdW-DF2 was 29% off, and misses). The 20 prefactors of desorption were 1.5 decades off, mostly too high, which only just passes, but is no better than guessing one value for all. The 16 free-energy barriers to a first reaction on metals were 26% off, mostly too low, which misses (rev-vdW-DF2 was 26% off, mostly too low, and misses). The 14 free-energy barriers to a layer's decomposition on metals were 51% off, mostly too high, which misses, and is no better than guessing one value for all (rev-vdW-DF2 was 50% off, and misses). The worst was four times too high, in a perfect layer that left its fragments no free site, and 3 more layers gave no value. The 10 chances that a precursor reacts at a collision were 4.2 decades off, too high in 8, which misses, and is no better than guessing one value for all (rev-vdW-DF2 was 4.0 decades off, too high in 8, and misses). About half of those references are our estimates from the dose that saturates a face, whereas the calculation is for its best site. The 12 chances that H₂ or CH₄ reacts at a collision with a metal were 1.6 decades off, too high in 12, which passes (rev-vdW-DF2 was 1.0 decades off, too high in 10, and passes). The 43 full layers' densities were 27% off, which misses. On metals the outcome was right for 42 of 43 molecules that react on heating, and 18 of 27 that leave whole, which misses. Another 5 of its slowest cases hadn't ended. No rate was checked for a precursor of Mo, Ru or Hf, on a native oxide, or for any precursor on a layer.", "Outside the rates, energies are electronic ones, extrapolated to no smearing, with no zero-point, thermal or entropy terms and no spin–orbit coupling. They hold for this slab and coverage, and the slab's size wasn't varied for this case.", "The layer is one small, perfect patch, and its neighbours' rearranging adds noise to every energy. A molecule beside a gap, a step or an earlier loss may go much sooner. One that has made further bonds to the face or to its neighbours, which this layer leaves out, may go much later.", "These are calculated steps on ideal slabs, and no forecast of whether or where a film grows, even where the methods agree. A rule that we built on such steps called 22 of 50 published cases of selective deposition rightly (44%), where always saying “no selectivity” gets 25.", "The SiO₂ slab isn't in its lowest form. The values here count from the slab as it was prepared, unless they say otherwise."], "doubts": ["This is one patch of 1.5 nm² of one glass, whose sites differ from each other and from other patches'. It has strained small rings, and hollows about 5 Å deep.", "Some of these results are doubtful; see the notes after them."], "binding": {"value": {"quantity": "adsorption energy, which is negative where it binds. With its sign turned it's the barrier to desorption, if none lies in the way of adsorption", "eV": {"r²SCAN+rVV10": -0.37, "HSE06-D3(BJ)": -0.33, "optB88-vdW": -0.39, "rev-vdW-DF2": -0.29, "ωB97M-V": -0.37}, "agreement": "The slab's 5 methods with dispersion agree on the sign, and span 0.10 eV, or 27% of r²SCAN+rVV10's value."}, "held_by": "1 hydrogen bond between its H and the face's O", "shortest_distances_Å": {"its H to the face's O": 2.24}, "states": {"the surface alone": {"bonded_neighbours_Å": {"O89": "Si62 1.64, Si75 1.64", "O92": "H93 0.96, Si72 1.63"}, "bader_charges_e": {"O89": -1.68, "O92": -1.45}, "gap_eV": {"r²SCAN+rVV10": 5.71, "HSE06-D3(BJ)": 6.6}, "band_edges_from_the_vacuum_eV": {"r²SCAN+rVV10": {"highest_filled": -6.93, "lowest_empty": -1.22}, "HSE06-D3(BJ)": {"highest_filled": -7.57, "lowest_empty": -0.97}}, "dipole_e_Å": 0.06}, "the free molecule": {"bonded_neighbours_Å": {"N150": "H152 1.01, H151 1.01, H153 1.01", "H151": "N150 1.01", "H152": "N150 1.01"}, "bader_charges_e": {"N150": -1.05, "H151": 0.35, "H152": 0.35}, "homo_lumo_gap_eV": {"r²SCAN+rVV10": 6.23, "HSE06-D3(BJ)": 6.76}}, "the bound molecule": {"bonded_neighbours_Å": {"O89": "Si62 1.64, Si75 1.65", "O92": "H93 0.96, Si72 1.63", "N150": "H153 1.01, H151 1.01, H152 1.01", "H151": "N150 1.01", "H152": "N150 1.01"}, "bader_charges_e": {"O89": -1.68, "O92": -1.45, "N150": -1.1, "H151": 0.37, "H152": 0.37, "sum over the atoms from the gas": 0.0}, "gap_eV": {"r²SCAN+rVV10": 4.89, "HSE06-D3(BJ)": 5.92}, "dipole_e_Å": -0.04}}, "vibrations": {"method": "r²SCAN+rVV10, harmonic, with imaginary wavenumbers written as negative", "moving_atoms": "H3N", "zero_point_energy_less_the_reactants_eV": 0.07, "wavenumbers_per_cm": [3589, 3580, 3460, 1669, 1660, 1058, 299, 280, 255, 140, 120, 68]}, "positions_Å": "Si62 1.17 6.12 12.74; Si72 8.33 6.13 14.63; Si75 1.13 8.50 14.32; O89 1.93 7.21 13.69; O92 7.09 6.92 15.34; H93 6.67 7.60 14.80; N150 3.84 7.02 16.16; H151 4.81 6.71 16.22; H152 3.53 6.85 15.21; H153 3.85 8.03 16.28"}, "reactions": [{"sort": "the group's removal with the co-reactant", "equation": "C₃H₉Si* + NH₃ → C₃H₁₁NSi + H*", "reacting_bonds": {"where_the_path's_search_began": "with its hydrogen going to an O atom bonded to two Si, for the second molecule that was tried", "bonds_to_form": ["Si111–N150", "H151–O96"], "bonds_to_break": ["N150–H151", "Si111–O96"]}, "outcome": "One saddle was found on the path.", "values": [{"quantity": "barrier, from the bound molecule to the highest saddle", "eV": {"HSE06-D3(BJ)": 1.27, "optB88-vdW": 1.28, "rev-vdW-DF2": 1.17, "ωB97M-V": 1.3}}, {"quantity": "energy of the highest saddle, from the reactants apart", "eV": {"HSE06-D3(BJ)": 0.94, "optB88-vdW": 0.89, "rev-vdW-DF2": 0.88, "ωB97M-V": 0.94}}, {"quantity": "reaction energy with all the products on the surface, from the reactants apart", "eV": {"HSE06-D3(BJ)": 0.23, "optB88-vdW": 0.25, "ωB97M-V": 0.34}}, {"quantity": "reaction energy with the by-product in the gas, from the reactants apart", "eV": {"HSE06-D3(BJ)": 1.15, "optB88-vdW": 1.29, "rev-vdW-DF2": 1.04, "ωB97M-V": 1.1}}, {"quantity": "desorption energy of the by-product, which includes the surface's relaxation afterwards, with no barrier searched for", "eV": {"r²SCAN+rVV10": 0.82, "HSE06-D3(BJ)": 0.92, "optB88-vdW": 1.04, "rev-vdW-DF2": 0.83, "ωB97M-V": 0.77}, "agreement": "The slab's 5 methods with dispersion agree on the sign, and span 0.27 eV, or 33% of r²SCAN+rVV10's value."}], "states": [{"state": "the path's start", "is": "a minimum", "energy_eV": -0.18, "lengths_Å": {"Si111–N150": 4.01, "H151–O96": 3.88, "N150–H151": 1.01, "Si111–O96": 1.7}}, {"state": "the saddle", "is": "a saddle", "lengths_Å": {"Si111–N150": 1.93, "H151–O96": 2.21, "N150–H151": 1.02, "Si111–O96": 2.11}, "angles_deg": {"H151–N150–Si111": 110, "O96–Si111–N150": 72, "N150–H151–O96": 87, "Si111–O96–H151": 69}, "imaginary_wavenumber_per_cm": 78, "bonded_neighbours_Å": {"O96": "Si74 1.58, Si111 2.11", "Si111": "C112 1.86, C120 1.87, C116 1.92, N150 1.93, O96 2.11", "H151": "N150 1.02"}, "bader_charges_e": {"O96": -1.61, "Si111": 3.0, "N150": -1.29, "H151": 0.44}, "gap_eV": {"r²SCAN+rVV10": 5.22, "HSE06-D3(BJ)": 5.88}, "dipole_e_Å": 0.48}, {"state": "the path's end", "is": "a minimum", "lengths_Å": {"Si111–N150": 1.78, "H151–O96": 1.04, "N150–H151": 1.54, "Si111–O96": 3.65}, "bonded_neighbours_Å": {"O96": "H151 1.04, Si74 1.59", "Si111": "N150 1.78, C120 1.86, C116 1.87, C112 1.87", "N150": "H153 1.01, H152 1.02, Si111 1.78", "H151": "O96 1.04"}, "bader_charges_e": {"O96": -1.52, "Si111": 3.0, "H151": 0.64}, "gap_eV": {"r²SCAN+rVV10": 5.71, "HSE06-D3(BJ)": 6.5}, "dipole_e_Å": 0.41}, {"state": "the surface after the step", "is": "a minimum", "lengths_Å": {"H151–O96": 0.96}, "bonded_neighbours_Å": {"O96": "H151 0.96, Si74 1.63", "H151": "O96 0.96"}, "bader_charges_e": {"O96": -1.44, "H151": 0.62}, "gap_eV": {"r²SCAN+rVV10": 5.79, "HSE06-D3(BJ)": 6.67}, "band_edges_from_the_vacuum_eV": {"r²SCAN+rVV10": {"highest_filled": -6.98, "lowest_empty": -1.18}, "HSE06-D3(BJ)": {"highest_filled": -7.63, "lowest_empty": -0.96}}, "dipole_e_Å": 0.07}, {"state": "the leaving gas", "is": "a molecule of SiC₃H₁₁N", "lengths_Å": {"Si111–N150": 1.73}, "bonded_neighbours_Å": {"Si111": "N150 1.73, C112 1.87, C120 1.87, C116 1.88", "N150": "H152 1.01, H153 1.01, Si111 1.73"}, "bader_charges_e": {"Si111": 3.02, "N150": -1.55}, "homo_lumo_gap_eV": {"r²SCAN+rVV10": 5.63, "HSE06-D3(BJ)": 6.01}}], "vibrations_at_its_top": {"method": "r²SCAN+rVV10, harmonic, with imaginary wavenumbers written as negative", "moving_atoms": "C3H13NO2Si", "zero_point_energy_less_the_reactants_eV": 0.14, "wavenumbers_per_cm": [3571, 3486, 3280, 3136, 3131, 3122, 3089, 3084, 3044, 3017, 3013, 2981, 2821, 1665, 1603, 1473, 1471, 1463, 1453, 1447, 1442, 1329, 1281, 1271, 1260, 1120, 973, 907, 885, 864, 860, 838, 819, 810, 755, 703, 693, 685, 658, 603, 492, 391, 365, 338, 325, 286, 277, 266, 251, 238, 232, 208, 194, 177, 138, 105, 90, 78, 41, -70]}, "positions_Å": {"the saddle": "Si74 7.27 1.98 14.82; O96 7.16 2.97 16.05; Si111 5.71 3.95 17.22; C112 4.93 2.35 17.77; H113 5.43 1.95 18.66; H114 3.90 2.55 18.05; H115 4.95 1.59 17.00; C116 5.03 5.24 18.47; H117 5.09 4.90 19.51; H118 3.99 5.50 18.27; H119 5.59 6.18 18.40; C120 5.08 4.74 15.65; H121 3.99 4.74 15.72; H122 5.36 4.24 14.72; H123 5.39 5.79 15.58; N150 7.42 4.16 18.09; H151 7.91 3.26 18.11; H152 7.99 4.77 17.50; H153 7.35 4.55 19.03", "the surface after the step": "Si74 7.34 1.92 14.77; O96 7.24 2.91 16.05; H151 7.60 2.61 16.88"}}], "rates": {"about": "Rates are by transition-state theory, from each named method's energies on r²SCAN+rVV10's structures, with a value for each temperature. The spread is the range of the methods' logarithms. rev-vdW-DF2 and optB88-vdW are close kin, so their agreement shows little. Gases are ideal, with their translation, rigid rotation, symmetry number and spin. Calculated vibrations are r²SCAN+rVV10's harmonic ones, of the whole molecule and of the surface's light atoms that it engages. A small imaginary one counts as real, and any under 50 cm⁻¹ is raised to that. Every site is taken to cover 0.2 nm², to match the calculated one, to ignore its neighbours and to trap each molecule that strikes it while it's empty. Desorption follows from that by detailed balance. “At once” marks a constant over kT/h, about 10¹³ s⁻¹, where this theory fails and no spread is given. A reaction's rate is how fast an unreacted site is converted for good, if that were its only reaction. A layer's group that leaves as a molecule counts as lost only once it's in the gas. The rate includes the wait for a molecule, so it can't exceed the collisions, and methods that all reach that limit may still differ on the barrier. Tunnelling, other conformers and a weakly bound molecule's free gliding are left out, so the spread isn't the whole error. These are single steps on an ideal face, and not rates of growth.", "celsius": [150, 250, 350, 450], "gas_pressure_Pa": 10, "log10_collisions_with_a_site_per_second": [4.8, 4.7, 4.7, 4.7], "the_whole_molecule": {"vibrations": "calculated", "entropy_of_adsorption_J_per_mol_K_at_250_C_and_1_bar": -122, "desorption": {"log10_prefactor_per_second_at_250_C": 14.9, "arrhenius_activation_energy_eV_at_250_C": {"r²SCAN+rVV10": 0.25, "optB88-vdW": 0.27, "HSE06-D3(BJ)": 0.21, "ωB97M-V": 0.25}, "log10_rate_constant_per_second": {"r²SCAN+rVV10": [11.9, 12.5, 12.9, 13.1], "rev-vdW-DF2": [12.8, "at once", "at once", "at once"], "optB88-vdW": [11.7, 12.3, 12.7, 13.0], "HSE06-D3(BJ)": [12.4, 12.9, "at once", "at once"], "ωB97M-V": [12.0, 12.5, 12.9, 13.2], "spread": [1.1, null, null, null]}}, "log10_share_of_sites_taken_if_it_did_not_react": {"r²SCAN+rVV10": [-7.1, -7.8, -8.2, -8.5], "rev-vdW-DF2": [-8.0, -8.5, -8.8, -9.0], "optB88-vdW": [-6.9, -7.6, -8.0, -8.3], "HSE06-D3(BJ)": [-7.6, -8.2, -8.5, -8.7], "ωB97M-V": [-7.2, -7.8, -8.2, -8.5], "spread": [1.1, 0.9, 0.8, 0.7]}}, "reactions": [{"equation": "C₃H₉Si* + NH₃ → C₃H₁₁NSi + H*", "vibrations": "calculated", "over_its_transition_state_from_the_bound_molecule": {"log10_prefactor_per_second_at_250_C": 10.5, "arrhenius_activation_energy_eV_at_250_C": {"r²SCAN+rVV10": 1.25, "rev-vdW-DF2": 1.18, "optB88-vdW": 1.28, "HSE06-D3(BJ)": 1.27, "ωB97M-V": 1.31}, "log10_rate_constant_per_second": {"rev-vdW-DF2": [-3.5, -0.8, 1.0, 2.3], "optB88-vdW": [-4.8, 0.1, 1.6], "HSE06-D3(BJ)": [-4.6, -1.7, 0.2, 1.6], "ωB97M-V": [-5.1, -2.1, -0.1, 1.4]}}, "log10_reverse_rate_constant_per_second": {"rev-vdW-DF2": [2.4, 5.2, 6.0], "optB88-vdW": [2.8, 5.5, 6.3], "HSE06-D3(BJ)": [1.9, 3.7, 4.9, 5.8], "ωB97M-V": [3.2, 4.8, 5.8, 6.5]}, "desorption_of_its_by_product": {"log10_prefactor_per_second_at_250_C": 18.2, "arrhenius_activation_energy_eV_at_250_C": {"r²SCAN+rVV10": 0.74, "rev-vdW-DF2": 0.76, "optB88-vdW": 0.96, "HSE06-D3(BJ)": 0.84, "ωB97M-V": 0.69}, "log10_rate_constant_per_second": {"r²SCAN+rVV10": [9.4, 11.1, 12.2, 13.0], "rev-vdW-DF2": [9.2, 10.9, 12.1, 12.9], "optB88-vdW": [6.8, 9.0, 10.4], "HSE06-D3(BJ)": [8.2, 10.1, 11.4, 12.3], "ωB97M-V": [10.0, 11.6, 12.6, "at once"]}}, "log10_chance_that_a_colliding_molecule_reacts_before_it_leaves": {"rev-vdW-DF2": [-14.1, -11.4], "optB88-vdW": [-16.4, -14.1, -12.6, -11.4], "HSE06-D3(BJ)": [-17.1, -14.6, -13.0, -11.8], "ωB97M-V": [-17.0, -14.6, -13.0, -11.8]}, "log10_rate_per_site_per_second": {"optB88-vdW": [-11.6, -9.4, -7.9], "HSE06-D3(BJ)": [-12.3, -9.9, -8.3, -7.1], "ωB97M-V": [-12.2, -9.9, -8.3, -7.1]}}]}, "notes_on_the_results": {"doubts": ["The layer is crowded, in that its weakest molecule gains 0.4 eV less than a lone one in r²SCAN+rVV10. Any one molecule's loss can relieve that, so a fast loss may only thin the layer."]}, "run_times": ["r²SCAN+rVV10 relaxation, with the learned potential PET-MAD choosing the steps, 5 runs (137 to 153 atoms): 51 to 121 s each on 16 vCPUs (AMD EPYC).", "r²SCAN+rVV10 single point, with a search for lower electronic states, 8 runs (137 to 153 atoms): 57 to 131 s each on 16 vCPUs (AMD EPYC).", "r²SCAN+rVV10 relaxation of a molecule in the DFT code, with the learned potential PET-MAD choosing the steps, 2 runs (4 to 16 atoms): 15 to 42 s each on 8 vCPUs (AMD EPYC).", "r²SCAN+rVV10 single point of a molecule in the DFT code, with a search for lower electronic states, 2 runs (4 to 16 atoms): 16 to 56 s each on 8 vCPUs (AMD EPYC).", "search for the step's paths with the learned potential PET-MAD and D3(BJ) (153 atoms): 9,229 s on 32 vCPUs (AMD EPYC).", "r²SCAN+rVV10 search for saddles and their ends in the DFT code, with the learned potential PET-MAD choosing the steps (153 atoms): 1,100 s on 16 vCPUs (AMD EPYC).", "anneals by molecular dynamics, and relaxations with a learned potential, and not DFT (137 atoms): 12 s on one shared H100.", "rev-vdW-DF2 single point of a molecule in the DFT code, with a search for lower electronic states, 2 runs (4 to 16 atoms): 9 to 42 s each on 8 vCPUs (AMD EPYC).", "optB88-vdW single point of a molecule in the DFT code, with a search for lower electronic states, 2 runs (4 to 16 atoms): 11 to 42 s each on 8 vCPUs (AMD EPYC).", "HSE06-D3(BJ) single point of a molecule in the DFT code, with a search for lower electronic states, 2 runs (4 to 16 atoms): 10 to 57 s each on 8 vCPUs (AMD EPYC).", "ωB97M-V single point of a molecule in the DFT code, with a search for lower electronic states, 2 runs (4 to 16 atoms): 28 to 141 s each on 8 vCPUs (AMD EPYC).", "rev-vdW-DF2 single point, with a search for lower electronic states (149 atoms): 51 s on 16 vCPUs (AMD EPYC).", "optB88-vdW single point, with a search for lower electronic states (149 atoms): 56 s on 16 vCPUs (AMD EPYC).", "HSE06-D3(BJ) single point, with a search for lower electronic states (149 atoms): 14 s on one H200.", "ωB97M-V single point, with a search for lower electronic states (149 atoms): 33 s on one H200.", "rev-vdW-DF2 single points on 4 structures in the DFT code, with a search for lower electronic states (153 atoms): 218 s on 16 vCPUs (AMD EPYC).", "optB88-vdW single points on 4 structures in the DFT code, with a search for lower electronic states (153 atoms): 261 s on 16 vCPUs (AMD EPYC).", "HSE06-D3(BJ) single points on 4 structures in the DFT code, with a search for lower electronic states (153 atoms): 67 s on one H200.", "ωB97M-V single points on 4 structures in the DFT code, with a search for lower electronic states (153 atoms): 118 s on one H200.", "r²SCAN+rVV10 force constants by finite differences in the DFT code, 9 runs (137 to 153 atoms): 294 to 1,960 s each on 16 vCPUs (AMD EPYC, Intel Xeon).", "r²SCAN+rVV10 force constants by finite differences in the DFT code, 2 runs (4 to 16 atoms): 62 to 822 s each on 8 vCPUs (AMD EPYC)."]}